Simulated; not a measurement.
{"formula": "Ca2CrRuO6", "space_group": "P2_1/c", "property": "relaxed structure and formation energy", "method": {"name": "r²SCAN+U (U = 1 eV on Cr)", "program": "dft", "known_error": "On oxides and halides with a U in our tests, it missed measured formation enthalpies by 0.03 eV per atom and volumes by 1% on average. Its competing phases and elements may have used any of our builds. Put on one zero, their energies agreed within 0.13 meV per atom in nine of ten, but about one magnetic run in fifty ended in another state."}, "notes": ["A learned potential took the relaxation's first steps, and DFT finished it. No distortion of lower symmetry was looked for, except any that an order of spins or orbitals brings, so the crystal may be unstable against one.", "The hull is built from a list of measured and predicted phases of these elements, in the same method. Most of those were relaxed by a learned potential and then loosely by DFT, which in a few left the potential's cell as it was.", "The energies of the metals with a U, and of O₂, F₂ and Cl₂, each have a shift that is fitted to measured formation enthalpies.", "A label such as O1 counts that element's sites, in the structure's order.", "The formation energy is relative to fcc Ca, Cr's fitted energy, hcp Ru and O₂'s fitted energy.", "Our list of phases has no other structure of this formula, so none was compared.", "The calculation leaves out spin–orbit coupling, which is strong on Ru, and can change or remove the moments, and with them the order and any gap.", "r²SCAN+U can choose the wrong magnetic order, or give one to a crystal that really has none."], "caution": "Some of these results are doubtful; see the notes after them.", "values": {"formation_energy_eV_per_atom": -2.477, "energy_above_hull_meV_per_atom": 0, "band_gap_eV": 0.9, "gap_is_direct": false, "least_direct_gap_eV": 0.93, "density_g_per_cm3": 4.95, "volume_Å3_per_atom": 11.04, "magnetic_order": "ferrimagnetic", "kind_of_order_is_decided_in_this_method": true, "net_moment_μB_per_formula_unit": 0.0, "dimensions_of_bonding": 3, "is_polar": false, "nearest_neighbours_Å": {"Ru–O": 1.95, "Cr–O": 1.96, "Ca–O": 2.32}, "neighbours": {"Ca": "8 O at 2.32 to 2.65 Å [2 more O at 3.07 to 3.14 Å]", "Cr": "6 O (2 at 1.96 and 4 at 1.97 Å) [CrO₆ octahedron]", "Ru": "6 O (4 at 1.95 and 2 at 1.96 Å) [RuO₆ octahedron]", "O1": "1 Ru at 1.96 Å, 1 Cr at 1.97 Å (Ru–O–Cr 152°) and 3 Ca (1 at 2.34, 1 at 2.57 and 1 at 2.64 Å)", "O2": "1 Ru at 1.95 Å, 1 Cr at 1.97 Å (Ru–O–Cr 152°) and 3 Ca (1 at 2.34, 1 at 2.55 and 1 at 2.65 Å)", "O3": "1 Ru at 1.95 Å, 1 Cr at 1.96 Å (Ru–O–Cr 153°) and 2 Ca at 2.32 and 2.40 Å"}, "shortest_distances_of_other_pairs_Å": {"Ca–Cr": 3.1, "Ca–Ru": 3.11, "Ca–Ca": 3.73, "Cr–Ru": 3.8}, "lowest_mixture_of_other_formulas": [{"formula": "Ca4Ru2O9", "space_group": "P2_1/c", "share_of_atoms": 0.375, "formation_energy_eV_per_atom": -2.449, "structure_is_by_analogy": true}, {"formula": "CaCr2O4", "space_group": "Pnma", "share_of_atoms": 0.35, "formation_energy_eV_per_atom": -2.708, "structure_is_from": "the Materials Project"}, {"formula": "Ca2Ru2O7", "space_group": "Ima2", "share_of_atoms": 0.275, "formation_energy_eV_per_atom": -2.077, "structure_is_by_analogy": true}], "energy_above_that_mixture_meV_per_atom": -40}, "structure": {"cell": {"a": 5.335, "b": 5.446, "c": 9.281, "beta": 125.05}, "sites": [["Ca", "4e", 0.2384, 0.0493, 0.7493], ["Cr", "2a", 0, 0, 0], ["Ru", "2d", 0.5, 0, 0.5], ["O", "4e", 0.1632, 0.2055, 0.4578], ["O", "4e", 0.2534, 0.7079, 0.4567], ["O", "4e", 0.3333, 0.0201, 0.2508]], "relaxed_in": "r²SCAN+U (U = 1 eV on Cr)", "before_relaxation": {"source": "a calculated one from the Alexandria database", "space_group": "P2_1/c", "cell": {"a": 5.4, "b": 5.538, "c": 9.407, "beta": 125}, "sites": [["Ca", "4e", 0.2369, 0.0525, 0.749], ["Cr", "2a", 0, 0, 0], ["Ru", "2d", 0.5, 0, 0.5], ["O", "4e", 0.159, 0.2029, 0.4553], ["O", "4e", 0.2531, 0.707, 0.4534], ["O", "4e", 0.3398, 0.0238, 0.2515]]}}, "notes_on_the_results": {"notes": ["Through its 8 O, Ca shares faces with 1 Cr and 1 Ru, edges with 4 Ca, 2 Cr and 2 Ru, and corners with 6 Ca, 1 Cr and 1 Ru. Through its 6 O, Cr shares faces with 2 Ca, edges with 4 Ca, and corners with 2 Ca and 6 Ru. Through its 6 O, Ru shares faces with 2 Ca, edges with 4 Ca, and corners with 2 Ca and 6 Cr.", "The relaxed crystal is itself among the listed phases, one built by analogy with a form of Ca₂FeRuO₆.", "Occupations of the d shells' natural orbitals, out of 1 for each spin, with U = 1 eV on Cr: Cr, majority 0.96, 0.95, 0.94, 0.31 × 2 and minority 0.25 × 2, 0.13, 0.12, 0.11.", "The band gap is indirect, from a point near k = (0.36, 0.38, −0.35) to a point near k = (0.23, 0.21, −0.29). At their nearest, the two edges' k-points lie 0.25 Å⁻¹ apart. Both edges of the gap belong to the spin of the positive moments. The least direct gap within one spin lies at a point near k = (0.24, 0.23, −0.29). Here k is in the reciprocal axes of the conventional cell.", "The crystal has moments on Ru, which has no U, and in our tests on such compounds the gap in r²SCAN+U was typically a third of HSE06's."]}, "run_times": {"relaxation_and_ground_state": ["The learned potential PET-OMat, first guess at the structure, which DFT may not use (20 atoms): 13 s on 4 vCPUs (AMD EPYC).", "r²SCAN+U single point, 3 runs (20 atoms): from 19 s to 21 s (both of those: 36 k-points, spin-polarised) on 4 vCPUs (AMD EPYC), summing to 59 s.", "r²SCAN+U single point, 27 runs (spin-polarised): from 10 s (20 atoms, 90 k-points, light settings) to 35 s (40 atoms, 48 k-points, light settings) on 16 vCPUs (AMD EPYC), summing to 9.4 min.", "r²SCAN+U search for the lowest filling of the orbitals (20 atoms, 12 k-points, spin-polarised, light settings): 30 s on 4 vCPUs (AMD EPYC).", "r²SCAN+U relaxation, 6 runs: from 18 s (20 atoms, 90 k-points, 8 steps) to 91 s (40 atoms, 50 k-points, spin-polarised, 5 steps) on 16 vCPUs (AMD EPYC), summing to 3.4 min.", "r²SCAN+U single point with band energies, 2 runs (20 atoms, 200 k-points, spin-polarised): 24 s (bands at 41 k-points) and 31 s (bands at 182 k-points) on 16 vCPUs (AMD EPYC).", "Together these used 3.8 vCPU-hours."]}}